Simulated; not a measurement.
{"formula": "ZrRhSi3", "space_group": "Cmmm", "property": "optical response and colour of a metal", "method": {"name": "r²SCAN", "program": "dft", "known_error": "In our tests on 21 metals, its reflectance near 633 nm missed the measured one by 4 percentage points in the median, but by 19 to 28 in copper, TiN and AuAl₂, and in an earlier test by 38 in VN."}, "notes": ["The spectrum is that of independent particles, without local fields or spin–orbit coupling. The free electrons' damping isn't calculated, but taken as 0.1 eV. The transitions between bands are smeared by 0.1 eV, and their lifetimes, which would smooth peaks and dips, are left out.", "A reflectance is a flat surface's at normal incidence, and the colour is that of its mirror reflection in daylight. They and ε are means over polarisations. The film is free-standing and has that mean ε, and the sunlight is AM1.5G. The sphere is far smaller than the wavelength, and a value for a range is a mean over photon energy.", "The lowest plasmon is taken as the first energy at which ε₁ rises through zero with an ε₂ under 2, or under 5 if that zero is sharp. The strongest peak of energy loss can lie far higher. Over 8 eV ε₁ often grazes zero, so the plasmon can be many eV wide, and another zero could have counted. Its energy hasn't been tested against measurement."], "structure": {"cell": {"a": 3.96, "b": 21.215, "c": 3.877}, "sites": [["Zr", "4i", 0, 0.1768, 0], ["Rh", "4j", 0, 0.3866, 0.5], ["Si", "4i", 0, 0.445, 0], ["Si", "4j", 0, 0.0554, 0.5], ["Si", "4j", 0, 0.2795, 0.5]], "relaxed_in": "r²SCAN", "starting_structure": "a calculated one from the Alexandria database"}, "values": {"unscreened_plasma_energy_of_free_electrons_eV": 3.83, "least_unscreened_plasma_energy_over_polarisations_eV": 2.41, "polarisation_of_plasmon_and_onset": "along c", "lowest_plasmon_eV": 19.21, "interband_onset_eV": null, "reflectance_percent": {"450 nm": 48, "550 nm": 51, "633 nm": 49, "650 nm": 49}, "permittivity_at_633_nm": {"ε1": 7.5, "ε2": 19}, "interband_ε2": {"0.5 eV": 45, "0.75 eV": 32, "1 eV": 28, "1.25 eV": 22, "1.5 eV": 20, "2 eV": 19, "3 eV": 15, "5 eV": 12}, "colour_CIELAB": {"L*": 76, "a*": -1, "b*": 2, "C*": 2}, "sunlight_absorbed_by_an_opaque_piece_percent": 46, "daylight_through_a_10_nm_film_percent": 23, "width_of_hyperbolic_range_eV": 0.0, "absorption_of_a_small_sphere_in_water_um2_per_um3": {"400 to 700 nm": 13, "700 to 1350 nm": 5.5}, "mean_interband_ε2_from_800_to_2500_nm": 28}, "ground_state": {"method": "r²SCAN", "program": "dft", "energy_above_hull_meV_per_atom": 45, "magnetic_order": "none"}, "notes_on_the_results": {"notes": ["The free electrons' plasma energy is 3.83 eV (4.0 along a, 2.4 along b and 4.7 along c). The plasmon is given for light polarised along c, where the crystal conducts best. That polarisation's ε₁ first rises through zero at 1.58 eV, but with an ε₂ of 17 that is too damped to count as a plasmon. The lowest zero that is sharp, or has little loss, is the plasmon at 19.21 eV.", "For light polarised along c, the ε₂ of the transitions between bands is already over 1 at 0.3 eV, the lowest energy that is looked at, so no onset is given. A clear window, in which it stays under 1 just above the plasmon, is looked for only where the plasmon lies under 5 eV.", "At 633 nm, depending on the polarisation, it reflects 51% along a, 48% along b and 48% along c, a contrast of 3 points.", "The absorption of a small sphere of it in water has no strong, clear peak between 0.5 and 5 eV, but rises to 41 μm² per μm³ by 5 eV. The sphere's plasmon needs ε₁ near −3.5 and a small ε₂.", "From 0.57 eV to 1.60 eV, ε₁ is negative for one polarisation and positive for another, and that is the widest of several such stretches. But to count as hyperbolic it has to be larger in size than ε₂ in both, and no such range is 0.05 eV wide. Within that stretch it comes nearest at 1.01 eV, where ε is −4.4 + 40i along a, 9.8 + 20i along b and −13 + 27i along c."]}, "run_times": {"this_property": ["r²SCAN single point with independent-particle optics (10 atoms, 432 k-points, 216-point k-mesh for the optics, 111 bands, k·p interpolation between the k-points): 2.4 min on 4 vCPUs (Intel Xeon)."]}}